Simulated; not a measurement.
{"property": "XPS core-level shifts at a defect", "host": "rock-salt MgO", "formula": "MgO", "space_group": "Fm-3m", "defect": "B on a site of Mg next to an interstitial H", "symbol": "B_Mg–H_i(0)", "charge": 0, "series": ["Core-level shifts of B in rock-salt MgO", "Core-level shifts of the host's atoms around a guest on a site of Mg next to an interstitial H in rock-salt MgO"], "method": "Every value is calculated by DFT, and not measured, in the plane-wave PAW program VASP 6.6.1. The cell has 160 sites, on a lattice from r²SCAN in our DFT code, with one mean-value k-point, a cutoff of 410 eV and the PAW files B_GW, H, Mg_GW and O. The start is the lowest state of this charge in an earlier search of many sites, shapes and spins, in r²SCAN and HSE06. Its relaxation is in the meta-GGA r²SCAN, as a closed shell. That state's bonds, charges and core levels are used to choose at most three atoms, within 5.5 Å of the defect. On that structure, r²SCAN, the screened hybrid HSE06 and the GGA PBEsol give each one's binding energy as the difference of two total energies (ΔSCF), without and with a whole core hole. Its electron leaves the cell, the valence electrons relax, and the atoms and the other core electrons are held. The hole has no spin, and there is no spin–orbit coupling. Such an energy holds a constant of the PAW file, so only its shift is given, from a reference in the same supercell. Our own code aligns each cell with the perfect one by its far atoms' core levels, and takes out the potential of a charged defect's images, as Kumagai and Oba's point charges (Phys. Rev. B 89, 195205) in the crystal's calculated static permittivity. Bader charges are from critic2, with the smooth valence density summed in the whole density's basins, so they can differ from all-electron ones. The warm-ups start from neutral atoms' density, which in a charged cell draws a harmless warning from VASP's mixer (BRMIX).", "definitions": "A positive shift is to a higher binding energy. It's that between two peaks of one sample, with one Fermi level, in the limit of few defects. A defect that moves the Fermi level also moves all the peaks together, which isn't counted. A charged defect's own potential is counted, with no screening by free carriers or by a nearby defect of the other sign. The initial-state part is from the Kohn–Sham core level in the ground state, and the screening part is the rest, which is negative where the electrons screen the hole better than at the reference. The final state is the one that an SCF with a closed shell reached, and there are no satellites, widths or intensities. Few atoms lie beside a dilute defect, so a shift doesn't show that its peak could be seen. A small v is a vacancy.", "lab_check": "This method missed its lab check, whose mark was a mean miss of 25%. On 36 shifts of a host's atom with one or two known bonds changed, r²SCAN's mean miss was 0.63 eV, or 56% of the measured shifts' mean size (59% in HSE06 and 52% in PBEsol). Of the 34 that were measured at 0.3 eV or more, it gave 33 the right sign and 1 almost no shift, but it gave the smaller shift of Si–H in silicon the wrong sign. All are lines of O, C, Si, Ge or As, so no metal's line was checked, and none was measured at a lone defect in a bulk crystal. They are of the same bond at a surface, at an interface or in a film, where its strain, screening and charge differ. Our shift was too large in 13 of the 14 where our defect was charged (mostly O–H), and too small in 15 of the 22 where it was neutral. On 6 shifts between two forms of a guest, mostly in heavily doped or implanted samples, r²SCAN's mean miss was 2.55 eV (89%), with every sign right. Most of that miss is from two shifts in SiO₂ between forms of opposite charge, which it made about 2.5 times too large.", "known_error": "In our tests in r²SCAN, a cell about twice as large moved 35 shifts at 16 charged defects by a mean 0.02 eV (1.5% of their mean size) and at most 0.08, and 12 shifts at 6 neutral ones by a mean 0.04 eV (6%) and at most 0.15, at a deep defect in silicon. A cutoff of 600 eV with harder PAW files for the light elements moved 20 shifts by a mean 0.01 eV (0.7%). Like atoms' core levels in the perfect cells differ by up to 0.04 eV, and mostly by under 0.01, so a shift of under 0.1 eV means little. Searching 61 defects again, with three times the random moves, found a lower state at 7 of their 183 stable charges (4%).", "notes": ["H has no core level.", "In our test on one pair of gas molecules, the frozen core of this PAW file for B made the B 1s shift 7% larger than all-electron ΔSCF's in PySCF."], "lines": [{"line": "B 1s", "atom": "B1", "which": "the defect's own B", "neighbours_in_r²SCAN": "1 H at 1.14 Å, 3 O at 1.56 Å and 3 Mg at 2.51 Å", "Bader_charge_in_r²SCAN_e": 2.16, "against": "the line of B_Mg(+1) in the same crystal", "shift_eV": {"r²SCAN": -3.03, "HSE06": -3.1, "PBEsol": -2.8}, "agreement_between_methods": "The three methods agree on the sign. They span 0.30 eV, or 10% of their mean size.", "parts_in_r²SCAN_eV": {"initial_state": -2.67, "screening": -0.36}, "alignment_and_images_included_in_r²SCAN_eV": -0.36, "reference_sites_in_r²SCAN": [{"neighbours": "3 O at 1.41 Å and 3 Mg at 2.44 Å", "Bader_charge_e": 2.34}]}, {"line": "O 1s", "atom": "O5", "which": "the O whose bonds the defect changes most, or one of several such, which is on or near a site of its own, 1.6 Å from the nearest part of the defect", "neighbours_in_r²SCAN": "1 B at 1.56 Å and 5 Mg at 2.07 to 2.32 Å", "Bader_charge_in_r²SCAN_e": -1.66, "against": "the line of O in the perfect crystal", "shift_eV": {"r²SCAN": 1.01, "HSE06": 1.02, "PBEsol": 0.98}, "agreement_between_methods": "The three methods agree on the sign. They span 0.04 eV, or 4% of their mean size.", "parts_in_r²SCAN_eV": {"initial_state": 1.03, "screening": -0.02}, "alignment_and_images_included_in_r²SCAN_eV": -0.02, "reference_sites_in_r²SCAN": [{"neighbours": "6 Mg at 2.10 Å", "Bader_charge_e": -1.67}]}, {"line": "O 1s", "atom": "O7", "which": "of the O at and around the defect, the one with the largest negative initial-state shift, which is on or near a site of its own, 2.1 Å from the nearest part of the defect", "neighbours_in_r²SCAN": "5 Mg at 1.95 to 2.07 Å", "Bader_charge_in_r²SCAN_e": -1.63, "against": "the line of O in the perfect crystal", "shift_eV": {"r²SCAN": -0.94, "HSE06": -0.92, "PBEsol": -0.88}, "agreement_between_methods": "The three methods agree on the sign. They span 0.06 eV, or 7% of their mean size.", "parts_in_r²SCAN_eV": {"initial_state": -1.0, "screening": 0.06}, "alignment_and_images_included_in_r²SCAN_eV": -0.02, "reference_sites_in_r²SCAN": [{"neighbours": "6 Mg at 2.10 Å", "Bader_charge_e": -1.67}]}], "structure_in_r²SCAN": {"shape": "One B lies 0.74 Å from a 6-fold site of Mg, with 1 H at 1.14 Å, 3 O at 1.56 Å and 3 Mg at 2.51 Å. One H lies between the sites, with 1 B at 1.14 Å and 6 O at 2.12 to 2.21 Å. Those two atoms are 1.14 Å apart.", "largest_force_eV_per_Å": 0.02, "triplet_above_the_closed_shell_at_this_structure_and_k_point_eV": 5.47, "nearest_and_most_shifted_atoms": {"columns": "atom, x, y and z (Å from the defect's middle), Bader charge (e), and initial-state shift (eV; B 1s, Mg 2p and O 1s) from its own site in the perfect crystal, or for one of the defect's own atoms from its reference", "rows": ["B1 0.328 -0.328 0.328 +2.16 -2.67", "H2 -0.328 0.328 -0.328 -0.65 –", "O3 0.026 -0.026 1.826 -1.66 +1.03", "O4 1.826 -0.026 0.027 -1.66 +1.03", "O5 0.026 -1.827 0.025 -1.66 +1.03", "O6 -0.098 0.100 -2.425 -1.63 -0.99", "O7 -0.098 2.425 -0.099 -1.63 -1.00", "O8 -2.425 0.099 -0.098 -1.63 -0.99", "Mg9 2.081 0.083 2.080 +1.66 +0.11", "Mg10 -0.080 -2.083 2.081 +1.66 +0.10", "Mg11 2.080 -2.084 -0.080 +1.66 +0.10", "Mg12 -2.151 2.152 -0.105 +1.67 -0.23", "Mg13 -2.151 0.107 -2.152 +1.67 -0.23", "Mg14 -0.106 2.153 -2.153 +1.67 -0.23", "Mg15 1.919 0.093 -2.222 +1.67 +0.08", "Mg16 -2.224 -1.919 -0.092 +1.67 +0.09", "Mg17 -0.108 0.112 -4.369 +1.66 -0.52", "Mg18 -0.109 4.370 -0.110 +1.66 -0.53"]}, "references": {"B_Mg(+1)": "One B lies 0.91 Å from a 6-fold site of Mg, with 3 O at 1.41 Å and 3 Mg at 2.44 Å."}, "primitive_cell_Å": ["2.1019 -2.1019 0.0000", "-2.1019 0.0000 -2.1019", "2.1019 2.1019 0.0000"], "supercell_matrix": [[1, 4, 5], [-1, -2, 3], [3, -2, -1]], "nearest_image_Å": 12.6}, "run_times": ["r²SCAN relaxation in VASP, with core levels and a triplet's single point, 2 runs (160 to 161 atoms): 346 to 546 s each on 16 vCPUs (AMD EPYC).", "r²SCAN relaxation of the perfect cell in VASP, with core levels and Bader charges (160 atoms): 262 s on 16 vCPUs (AMD EPYC).", "r²SCAN single point in VASP, and its Bader charges in critic2, 3 runs (160 to 161 atoms): 132 to 300 s each on 16 vCPUs (AMD EPYC).", "r²SCAN single points without a core hole and with each, in VASP, from a semilocal warm-up, 3 runs (160 to 161 atoms): 268 to 584 s each on 16 vCPUs (AMD EPYC).", "HSE06 single point without a core hole, in VASP, from a semilocal warm-up, 3 runs (160 to 161 atoms): 462 to 763 s each on 16 vCPUs (AMD EPYC).", "HSE06 single point with a core hole, in VASP, from a semilocal warm-up, 5 runs (160 to 161 atoms): 415 to 828 s each on 16 vCPUs (AMD EPYC, Intel Xeon).", "PBEsol single points without a core hole and with each, in VASP, from a semilocal warm-up, 3 runs (160 to 161 atoms): 109 to 287 s each on 16 vCPUs (AMD EPYC, Intel Xeon).", "PBEsol single point without a core hole, in VASP, from a semilocal warm-up (160 atoms): 59 s on 16 vCPUs (AMD EPYC)."]}